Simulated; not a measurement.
{"formula": "SrC2O4·H2O", "space_group": "P-1", "property": "relaxed structure and formation energy", "method": {"name": "r²SCAN", "program": "dft", "known_error": "On oxides and halides in our tests, it missed measured formation enthalpies by 0.07 eV per atom and volumes by 1% on average. Its competing phases and elements may have used any of our builds. Put on one zero, their energies agreed within 0.13 meV per atom in nine of ten, but about one magnetic run in fifty ended in another state."}, "notes": ["A learned potential took the relaxation's first steps, and DFT finished it. No distortion of lower symmetry was looked for, except any that an order of spins or orbitals brings, so the crystal may be unstable against one.", "The hull is built from a list of measured and predicted phases of these elements, in the same method. Most of those were relaxed by a learned potential and then loosely by DFT, which in a few left the potential's cell as it was.", "The formation energy leaves out zero-point energy, which matters with so much hydrogen.", "A label such as H1 counts that element's sites, in the structure's order.", "Our list of phases has no other structure of this formula, so none was compared.", "The gap in r²SCAN is typically 20 to 30% too narrow, by our tests."], "values": {"formation_energy_eV_per_atom": -1.694, "energy_above_hull_meV_per_atom": 56, "cohesive_energy_eV_per_atom": 5.28, "band_gap_eV": 4.01, "gap_is_direct": true, "least_direct_gap_eV": 4.01, "density_g_per_cm3": 2.62, "volume_Å3_per_atom": 12.26, "magnetic_order": "none", "dimensions_of_bonding": 3, "is_polar": false, "nearest_neighbours_Å": {"H–O": 0.96, "C–O": 1.25, "Sr–O": 2.56}, "neighbours": {"Sr": "8 O at 2.56 to 2.60 Å [SrO₈ triangular dodecahedron]", "H1": "1 O at 0.99 Å, facing 1 O at 1.69 Å (O–H···O 167°)", "H2": "1 O at 0.96 Å, facing 1 O at 2.33 Å (O–H···O 116°)", "C1 and C2": "2 O at 1.25 Å (126° apart) and 1 C at 1.56 to 1.57 Å", "O1, O3 and O5": "1 C at 1.25 Å and 2 Sr at 2.56 to 2.60 Å", "O2": "1 C at 1.25 Å and 1 Sr at 2.58 Å", "O4": "2 H at 0.96 and 0.99 Å (107° apart) and 1 Sr at 2.60 Å"}, "shortest_distances_of_other_pairs_Å": {"Sr–Sr": 3.95}, "lowest_mixture_of_other_formulas": [{"formula": "SrCO3", "space_group": "Pnma", "share_of_atoms": 0.5, "formation_energy_eV_per_atom": -2.464, "structure_is_from": "the Materials Project"}, {"formula": "H2O", "space_group": "Cmc2_1", "share_of_atoms": 0.3, "formation_energy_eV_per_atom": -1.045, "structure_is_from": "the Materials Project"}, {"formula": "CO2", "space_group": "Pa-3", "share_of_atoms": 0.15, "formation_energy_eV_per_atom": -1.365, "structure_is_from": "the Materials Project"}, {"formula": "C", "share_of_atoms": 0.05}], "energy_above_that_mixture_meV_per_atom": 56}, "measured": ["Measured: volume 12.10 Å³/atom (300 K, diffraction)."], "structure": {"cell": {"a": 6.501, "b": 6.518, "c": 6.522, "alpha": 77.93, "beta": 70.53, "gamma": 71.35}, "sites": [["Sr", "2i", 0.192, 0.1885, 0.4804], ["H", "2i", 0.283, 0.3131, 0.9918], ["H", "2i", 0.3262, 0.513, 0.0543], ["C", "2i", 0.0647, 0.0637, 0.0331], ["C", "2i", 0.3954, 0.6032, 0.5032], ["O", "2i", 0.0716, 0.0261, 0.2275], ["O", "2i", 0.1515, 0.1946, 0.8856], ["O", "2i", 0.2151, 0.572, 0.502], ["O", "2i", 0.3538, 0.357, 0.0824], ["O", "2i", 0.425, 0.7826, 0.5094]], "relaxed_in": "r²SCAN", "before_relaxation": {"source": "a calculated one from the Materials Cloud three-dimensional crystals database, as copied in the data set Massive Atomic Diversity", "space_group": "P-1", "cell": {"a": 6.452, "b": 6.481, "c": 6.511, "alpha": 76.93, "beta": 71.84, "gamma": 71.76}, "sites": [["Sr", "2i", 0.1924, 0.1893, 0.4803], ["H", "2i", 0.2871, 0.3044, 0.9907], ["H", "2i", 0.3353, 0.5103, 0.0486], ["C", "2i", 0.0638, 0.0645, 0.0344], ["C", "2i", 0.396, 0.6033, 0.5005], ["O", "2i", 0.0608, 0.0333, 0.2331], ["O", "2i", 0.1601, 0.1916, 0.8847], ["O", "2i", 0.2138, 0.5712, 0.4983], ["O", "2i", 0.3597, 0.3514, 0.0835], ["O", "2i", 0.4271, 0.7849, 0.5041]]}}, "notes_on_the_results": {"notes": ["Through its 8 O, Sr shares edges with 3 Sr. That count leaves out C.", "The formation energy is relative to fcc Sr (ferromagnetic in r²SCAN, unlike the real metal; the moments lower that metal by about 8 meV per Sr atom), H₂ molecules, graphite and O₂ molecules.", "The relaxed crystal is itself among the listed phases, and the Materials Project or the COD lists a sample in its space group.", "No moments survive from a start with parallel spins.", "The band gap is direct, at the zone-boundary point k = (0.5, 0, 0.5). Here k is in the reciprocal axes of the conventional cell."]}, "run_times": {"relaxation_and_ground_state": ["The learned potential PET-MAD, first guess at the structure, which DFT may not use (20 atoms): 14 s on 4 vCPUs (AMD EPYC).", "r²SCAN single point, 2 runs (20 atoms): 7 s (36 k-points, spin-polarised) and 9 s (175 k-points) on 16 vCPUs (AMD EPYC).", "r²SCAN relaxation (20 atoms, 36 k-points, 9 steps): 14 s on 16 vCPUs (AMD EPYC).", "r²SCAN single point with band energies, 2 runs (20 atoms, 36 k-points): 7 s (bands at 22 k-points) and 12 s (bands at 156 k-points) on 16 vCPUs (AMD EPYC).", "Together these used 14 vCPU-minutes."]}}